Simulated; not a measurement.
{"formula": "Ba2La4Sb3O2", "space_group": "I4/mmm", "property": "electric field gradients and quadrupole couplings", "method": {"name": "r²SCAN+rVV10", "program": "dft", "known_error": "In our tests on 74 crystals, 83 quadrupole couplings of various elements lay typically 10% from the measured ones, and within 25% four times in five, though small ones can be far off."}, "notes": ["The gradients are for atoms at rest. Vzz is the tensor's principal value of largest size. A coupling is the size of eQVzz/h, for the isotope's tabulated quadrupole moment Q (Stone, IAEA, INDC(NDS)-0833, 2021). A site's number counts its element's sites in the structure's order.", "Spin–orbit coupling is left out, which can move the gradients at and beside Sb. In our tests it moved some heavy elements' by next to nothing, and Bi's in Bi₂Se₃ by over half."], "caution": "Some of these results are doubtful; see the notes after them.", "structure": {"cell": {"a": 4.951, "c": 27.175}, "sites": [["Ba", "4e", 0, 0, 0.3038], ["La", "8g", 0, 0.5, 0.0792], ["Sb", "2a", 0, 0, 0], ["Sb", "4e", 0, 0, 0.1681], ["O", "4e", 0, 0, 0.405]], "relaxed_in": "r²SCAN+rVV10", "starting_structure": "a calculated one from the Alexandria database"}, "values": {"sites": {"Ba": {"Vzz_1e21_V_per_m2": -4.75, "asymmetry": 0.0, "isotope": "137Ba", "quadrupole_coupling_size_MHz": 27.1, "highest_NQR_line_MHz": 13.6}, "La": {"Vzz_1e21_V_per_m2": -11.6, "asymmetry": 0.31, "isotope": "139La", "quadrupole_coupling_size_MHz": 57.5, "highest_NQR_line_MHz": 12.2}, "Sb1": {"Vzz_1e21_V_per_m2": 2.3, "asymmetry": 0.0, "Vzz_axis": "along c", "isotope": "121Sb", "quadrupole_coupling_size_MHz": 30.2, "highest_NQR_line_MHz": 9.07}, "Sb2": {"Vzz_1e21_V_per_m2": 1.09, "asymmetry": 0.0, "Vzz_axis": "along c (towards a neighbouring Ba)", "isotope": "121Sb", "quadrupole_coupling_size_MHz": 14.3, "highest_NQR_line_MHz": 4.3}, "O": {"Vzz_1e21_V_per_m2": 0.48, "asymmetry": 0.0, "isotope": "17O", "quadrupole_coupling_size_MHz": 0.298, "highest_NQR_line_MHz": 0.089}}}, "ground_state": {"method": "r²SCAN+rVV10", "program": "dft", "energy_above_hull_meV_per_atom": 30, "magnetic_order": "none"}, "notes_on_the_results": {"notes": ["By Löwdin's projections, Sb1's p orbital along the axis of Vzz holds 1.20 electrons, and the two across it 1.30 each on average; Sb2's p orbital along the axis of Vzz holds 1.32 electrons, and the two across it 1.32 each on average. These counts move charge from anions to cations, so they compare only between sites with like neighbours, and to about 0.03 electron. In our tests an imbalance of under 0.2 electron followed the gradient poorly.", "At Ba, La and O, a coarser mesh of k-points may change the gradient by up to a quarter, or by 0.04 × 10²¹ V/m² where it is small."]}, "run_times": {"this_property": ["r²SCAN+rVV10 single point with electric field gradients (11 atoms, 675 k-points): 16 s on 16 vCPUs (AMD EPYC).", "r²SCAN+rVV10 single point with electric field gradients (11 atoms, 256 k-points): 38 s on 4 vCPUs (AMD EPYC).", "r²SCAN+rVV10 single point (11 atoms, 256 k-points): 44 s on 4 vCPUs (AMD EPYC).", "Together these used 9.7 vCPU-minutes."]}}